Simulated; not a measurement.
{"formula": "MnInO3", "space_group": "P6_3cm", "property": "surface energy and band edges", "of": {"face": "(2 1 -3 0)", "terminations": ["half a plane of O, with 0.5 Mn (out of MnInO) at 0.15 Å, half a plane of O at 0.29 Å, Mn0.5InO2 (out of MnInO3) at 0.78 Å and MnInO3 at 1.43 Å beneath it as cut", "Mn0.5O (out of MnInO3), with half a plane of O at 0.51 Å, Mn0.5InO (out of MnInO) at 0.65 Å, half a plane of O at 0.80 Å and MnInO3 at 1.29 Å beneath it as cut"]}, "method": {"name": "r²SCAN+U (U = 1.7 eV on Mn) on a slab", "program": "dft", "known_error": "Magnets with a gap are untested, and on ten faces of other crystals ionisation energies were on average 0.8 eV too low in r²SCAN and 0.4 eV off in HSE06, and up to 1.7 and 1.1 too low. No slab in those tests had a U."}, "notes": ["The slab was started in the crystal's magnetic order, and no other was tried at the face.", "The band edges are the crystal's own, and leave out the face's states in the gap, which either side may hold.", "The moments are sizes, for each element's outermost atoms, however deep those lie. Each is within a sphere whose radius is about 0.4 of its atom's shortest bond, so a change in that bond at the face changes the value by that alone.", "The cut isn't flat, but goes round some atoms.", "The cut breaks 11.1 In–O (2.20 to 2.25 Å) and 5.6 Mn–O (1.98 to 2.00 Å) bonds per nm², for the two new faces together.", "The slab's two sides differ, so its energy and stress are their means, and any pair of numbers is in the order of the terminations.", "In the slab's middle, the orbitals that have a U started from the crystal's own filling. Near its faces they went on from a thinner slab's, which had started from that too. The free atoms were slightly shaken. The outer ions' other fillings weren't searched, and one may lie lower.", "The slab is bare and stoichiometric. A learned potential (PET-OMat) chose its cut and starting positions, from which r²SCAN+U relaxed it, with its middle held. A reconstruction may have been missed.", "The remaining notes are on the crystal's structure and ground state.", "In our tests on oxides, the gap in r²SCAN with a U missed measured ones by 0.5 eV on average, and was about as often too wide as too narrow.", "r²SCAN+U can choose the wrong magnetic order, or give one to a crystal that really has none."], "caution": "Some of these results are doubtful; see the notes after them.", "values": {"mean_surface_energy_J_per_m2": 1.05, "ionisation_energy_eV": [5.58, 5.6], "electron_affinity_eV": [4.4, 4.42], "filled_surface_states_above_valence_top_eV": 0.2, "mean_tensile_surface_stress_averaged_over_directions_N_per_m": 0.9, "outer_atoms_move_out_from_slab_middle_A": [{"O": -0.07}, {"O": -0.1, "Mn": -0.3}], "moment_within_spheres_of_topmost_atoms_μB": [{"Mn": 3.18}, {"Mn": 3.2}], "their_moment_within_spheres_in_the_crystal_μB": [{"Mn": 3.21}, {"Mn": 3.27}]}, "structure": {"cell": {"a": 5.912, "c": 11.477}, "sites": [["Mn", "6c", 0.3347, 0, 0], ["In", "2a", 0, 0, 0.228], ["In", "4b", "1/3", "2/3", 0.2634], ["O", "2a", 0, 0, 0.026], ["O", "4b", "1/3", "2/3", 0.4831], ["O", "6c", 0.3097, 0, 0.8348], ["O", "6c", 0.3591, 0, 0.1646]], "relaxed_in": "r²SCAN+U (U = 1.7 eV on Mn)", "starting_structure": "a calculated one from the Materials Project", "slab": {"atoms": 270, "thickness_A": 17.4, "surface_cell": {"a": 11.48, "b": 15.64, "gamma": 90.0}}}, "ground_state": {"method": "r²SCAN+U", "program": "dft", "energy_above_hull_meV_per_atom": 0, "magnetic_order": "ferrimagnetic"}, "notes_on_the_results": {"notes": ["HSE06 wasn't run on this slab, and so gives no band edges, but it gives the crystal a gap of 2.47 eV.", "The surface stress isn't converged with thickness: a thinner slab gives 1.2 N/m.", "The remaining notes are on the crystal's structure and ground state.", "The crystal's relaxation began in space group P-3c1 with 30 atoms in the primitive cell, and didn't keep that symmetry."]}, "run_times": {"this_property": ["The learned potential PET-OMat, first guess at the structure, which DFT may not use (30 atoms): 7 s on 4 vCPUs (AMD EPYC).", "The learned potential PET-OMat, screening and relaxations of candidate slabs, 5 runs: from 13 s (at most 96 atoms) to 5.8 min (at most 200 atoms, 8 faces) on 16 vCPUs (AMD EPYC), summing to 15 min.", "r²SCAN+U relaxation in a fixed cell, 9 runs (spin-polarised): from 56 s (30 atoms, 36 k-points, 5 steps) to 12 min (180 atoms, 4 k-points, cell with vacuum, 6 steps) on 16 vCPUs (Intel Xeon), summing to 38 min.", "r²SCAN+U relaxation in a fixed cell (270 atoms, 4 k-points, spin-polarised, cell with vacuum, 6 steps): 13 min on 32 vCPUs (Intel Xeon).", "r²SCAN+U single point, 14 runs (spin-polarised): from 23 s (30 atoms, 40 k-points) to 26 min (270 atoms, 4 k-points, cell with vacuum) on 16 vCPUs, summing to 88 min.", "r²SCAN+U single point with band energies, 3 runs (spin-polarised): from 24 s (30 atoms, 24 k-points, bands at 1 k-point) to 19 min (180 atoms, 9 k-points, bands at 14 k-points, cell with vacuum) on 16 vCPUs (Intel Xeon), summing to 29 min.", "r²SCAN+U single point with band energies (270 atoms, 6 k-points, bands at 14 k-points, spin-polarised, cell with vacuum): 38 min on 32 vCPUs (Intel Xeon).", "HSE06 single point with band energies (30 atoms, 24 k-points, bands at 1 k-point, spin-polarised): 3.4 min on 16 vCPUs (Intel Xeon).", "HSE06 single point (120 atoms, 4 k-points, spin-polarised, cell with vacuum): 3.5 h on 32 vCPUs (Intel Xeon).", "HSE06 single point, unfinished (60 atoms, 6 k-points, spin-polarised, cell with vacuum): 20 h on 16 vCPUs (Intel Xeon).", "Together these used 504 vCPU-hours.", "These runs were for 3 cuts of its faces together."]}}